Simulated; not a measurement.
{"formula": "Sr2CuZnO2Se2", "space_group": "P3m1", "property": "relaxed structure and formation energy", "method": {"name": "r²SCAN", "program": "dft", "known_error": "On compounds other than oxides and halides in our tests, it missed measured formation enthalpies by 0.06 eV per atom and volumes by 1.6% on average. Its competing phases and elements may have used one too. Put on one zero, their energies agreed within 0.13 meV per atom in nine of ten, but about one magnetic run in fifty ended in another state."}, "notes": ["A learned potential took the relaxation's first steps, and DFT finished it. No distortion of lower symmetry was looked for, except any that an order of spins or orbitals brings, so the crystal may be unstable against one.", "The hull is built from a list of measured and predicted phases of these elements, in the same method. Most of those were relaxed by a learned potential and then loosely by DFT, which in a few left the potential's cell as it was.", "In our tests the cohesive energies of 22 transition metals missed by 0.4 eV per atom on average, and a compound carries its elements' errors in proportion.", "The states at the Fermi level are averaged over about 0.1 eV.", "A label such as Sr1 counts that element's sites, in the structure's order.", "Our list of phases has no other structure of this formula, so none was compared.", "r²SCAN binds monovalent Cu in oxides too weakly against divalent Cu and the metal, by about 0.1 eV for each Cu atom in our test against measurement. So it makes Cu₂O unstable against CuO and Cu, though the real one is stable."], "caution": "Some of these results are doubtful; see the notes after them.", "values": {"formation_energy_eV_per_atom": -1.779, "energy_above_hull_meV_per_atom": 53, "cohesive_energy_eV_per_atom": 4.24, "band_gap_eV": 0.0, "states_at_fermi_level_per_eV_per_atom": 0.32, "unenhanced_sommerfeld_coefficient_mJ_per_K2_per_mol_of_atoms": 0.76, "density_g_per_cm3": 5.07, "volume_Å3_per_atom": 20.24, "magnetic_order": "ferromagnetic", "kind_of_order_is_decided_in_this_method": false, "net_moment_μB_per_formula_unit": 0.64, "dimensions_of_bonding": 3, "is_polar": true, "nearest_neighbours_Å": {"Cu–O": 1.89, "Zn–O": 1.89, "Sr–O": 2.4, "Cu–Se": 2.44, "Zn–Se": 2.49}, "neighbours": {"Sr1": "3 O at 2.40 Å and 4 Se at 3.33 Å", "Sr2": "3 O at 2.42 Å and 3 Se at 3.34 Å [1 more Se at 3.54 Å]", "Cu": "1 O at 1.89 Å and 3 Se at 2.44 Å [CuOSe₃ tetrahedron]", "Zn": "1 O at 1.89 Å and 3 Se at 2.49 Å [ZnOSe₃ tetrahedron]", "O1": "1 Cu at 1.89 Å and 3 Sr at 2.40 Å", "O2": "1 Zn at 1.89 Å and 3 Sr at 2.42 Å", "Se1": "3 Cu at 2.44 Å and 4 Sr (1 at 3.33 and 3 at 3.34 Å)", "Se2": "3 Zn at 2.49 Å and 3 Sr at 3.33 Å"}, "shortest_distances_of_other_pairs_Å": {"Sr–Cu": 3.45, "Sr–Zn": 3.48}, "lowest_mixture_of_other_formulas": [{"formula": "Sr2Cu3O2Se2", "space_group": "I4/mmm", "share_of_atoms": 0.375, "formation_energy_eV_per_atom": -1.478, "structure_is_from": "Alexandria"}, {"formula": "SrSe", "space_group": "Fm-3m", "share_of_atoms": 0.306, "formation_energy_eV_per_atom": -2.376, "structure_is_from": "the Materials Project"}, {"formula": "ZnO", "space_group": "P6_3mc", "share_of_atoms": 0.25, "formation_energy_eV_per_atom": -1.636, "structure_is_from": "the Materials Project"}, {"formula": "SrSeO3", "space_group": "P2_1/m", "share_of_atoms": 0.069, "formation_energy_eV_per_atom": -2.052, "structure_is_from": "the Materials Project"}], "energy_above_that_mixture_meV_per_atom": 53}, "structure": {"cell": {"a": 4.001, "c": 11.68}, "sites": [["Sr", "1a", 0, 0, 0], ["Sr", "1b", "1/3", "2/3", 0.4915], ["Cu", "1c", "2/3", "1/3", 0.219], ["Zn", "1c", "2/3", "1/3", 0.7139], ["O", "1c", "2/3", "1/3", 0.057], ["O", "1c", "2/3", "1/3", 0.5519], ["Se", "1a", 0, 0, 0.2851], ["Se", "1b", "1/3", "2/3", 0.7942]], "relaxed_in": "r²SCAN", "before_relaxation": {"source": "a calculated one from the Open Quantum Materials Database", "space_group": "P3m1", "cell": {"a": 4.009, "c": 11.723}, "sites": [["Sr", "1a", 0, 0, 0], ["Sr", "1b", "1/3", "2/3", 0.4899], ["Cu", "1c", "2/3", "1/3", 0.2172], ["Zn", "1c", "2/3", "1/3", 0.7142], ["O", "1c", "2/3", "1/3", 0.0546], ["O", "1c", "2/3", "1/3", 0.5501], ["Se", "1a", 0, 0, 0.2839], ["Se", "1b", "1/3", "2/3", 0.7947]]}}, "notes_on_the_results": {"notes": ["Through its 3 O and 4 Se, Sr1 shares edges with 6 Sr, 3 Cu and 3 Zn, and corners with 3 Sr and 3 Zn. Through its 3 O and 3 Se, Sr2 shares edges with 6 Sr and 3 Cu, and corners with 3 Sr (Sr–Se–Sr 136°), 3 Cu and 3 Zn. Through its 1 O and 3 Se, Cu shares edges with 6 Sr, and corners with 3 Sr and 6 Cu (Cu–Se–Cu 110°). Through its 1 O and 3 Se, Zn shares edges with 3 Sr, and corners with 6 Sr and 6 Zn (Zn–Se–Zn 107°).", "The formation energy is relative to fcc Sr (ferromagnetic in r²SCAN, unlike the real metal; the moments lower that metal by about 8 meV per Sr atom), fcc Cu, hcp Zn, O₂ molecules and trigonal Se.", "The magnetic order is undecided, since the lowest states are too close to rank with confidence. DFT often gives a metal weak moments that the real one lacks, so this one's may not be real."]}, "run_times": {"relaxation_and_ground_state": ["The learned potential PET-MAD, first guess at the structure, which DFT may not use (8 atoms): 18 s on 4 vCPUs (AMD EPYC).", "r²SCAN single point, 7 runs (8 atoms): from 14 s (400 k-points, light settings) to 28 s (400 k-points, spin-polarised, light settings) on 4 vCPUs (AMD EPYC), summing to 2.4 min.", "r²SCAN single point, 8 runs (spin-polarised): from 17 s (16 atoms, 128 k-points, light settings) to 50 s (16 atoms, 200 k-points, light settings) on 16 vCPUs, summing to 4.0 min.", "r²SCAN relaxation (8 atoms, 288 k-points, spin-polarised, 5 steps): 16 s on 16 vCPUs (AMD EPYC).", "r²SCAN single point with band energies (8 atoms, 576 k-points, bands at 172 k-points, spin-polarised): 47 s on 16 vCPUs (AMD EPYC).", "Together these used 92 vCPU-minutes."]}}